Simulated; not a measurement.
{"formula": "V6Mn5Ir", "space_group": "Immm", "property": "magnetocrystalline anisotropy and orbital moments", "method": {"name": "r²SCAN with spin–orbit coupling, in the projected form, by second variation, summed by tetrahedra, without the spins' canting", "program": "dft", "known_error": "On 20 ferromagnetic metals in our tests, given their measured structures and orders, it had the measured easy direction for 16 and the anisotropy constant within a factor of two for 10, but another order can reverse its sign. r²SCAN has no unique form for spins that can tilt. On 60 random magnets with small cells, in the DFT code but with smearing, older PAW data and coarser k-meshes, the spin–orbit part in its multicollinear form, which we trust less, differed from the projected form's by a median of 21%, and had the other sign for 6."}, "notes": ["With so heavy an element, second variation can be a third off a self-consistent result.", "The anisotropy is for 0 K, and includes the dipolar energy. We haven't tested the orbital moments against measurements.", "The remaining notes are on the crystal's structure and ground state.", "r²SCAN can give a metal moments that are too large, or that the real one lacks, and can choose the wrong order.", "r²SCAN's large moments on V made several metals' volumes over 5% too large in our tests."], "structure": {"cell": {"a": 4.251, "b": 6.004, "c": 12.742}, "sites": [["V", "4g", 0, 0.2476, 0], ["V", "8l", 0, 0.2509, 0.333], ["Mn", "2b", 0, 0.5, 0.5], ["Mn", "4i", 0, 0, 0.167], ["Mn", "4j", 0.5, 0, 0.3333], ["Ir", "2c", 0.5, 0.5, 0]], "relaxed_in": "r²SCAN", "starting_structure": "a calculated one from the Alexandria database"}, "values": {"anisotropy_constant_MJ_per_m3": 1.5, "anisotropy_energy_meV_per_magnetic_atom": 0.14, "easy_axis": "c", "hard_axis": "b", "direction_is_clear_of_the_k_point_error": true, "spin_magnetisation_T": 0.09, "orbital_moments_μB": {"spins along c": {"V1": -0.042, "V2": -0.028, "Mn1": 0.023, "Mn2": 0.011, "Mn3": 0.011, "Ir": 0.093}, "spins along a": {"V1": -0.03, "V2": -0.034, "Mn1": 0.017, "Mn2": 0.011, "Mn3": 0.013, "Ir": 0.094}}}, "ground_state": {"method": "r²SCAN", "program": "dft", "energy_above_hull_meV_per_atom": 33, "magnetic_order": "ferrimagnetic"}, "notes_on_the_results": {"notes": ["In the calculated order, spins are opposed in all of the Mn1–V1 pairs at 2.59 Å and in all of the Mn2–V1 pairs at 2.60 Å. An element's sites are numbered as they come in the structure. The real crystal's pattern can be another.", "Spin–orbit coupling is added to the collinear state by second variation. In r²SCAN the spin moments within atomic spheres are V1 −1.85, V2 −1.95, Mn1 2.91, Mn2 2.89, Mn3 2.95, Ir 0.44 μB. The magnetic atoms are taken to be those of V1, V2, Mn1, Mn2 and Mn3.", "The easiest direction is c. Spins along a cost 0.138 meV per magnetic atom more, and along b, the hardest, 0.154. The barrier between the first two is K = 1.50 MJ/m³, to within about 0.07 from the k-points and how they are summed.", "In meV per magnetic atom, the energy along a less that along c is made of +0.125 from spin–orbit coupling in second variation with smearing, +0.013 from removing the smearing and +0.000 from the dipolar fields between the atoms (without a sample's shape). Half the change in each element's spin–orbit energy is V +0.000, Mn +0.000, Ir +0.120. That splits what two elements cause together equally between them, and would add up to the first part if second order were exact.", "Orbital moments are means over a site's atoms, projected on orthogonalised (Löwdin) atomic orbitals, in second variation, and positive where parallel to the atom's spin.", "The anisotropy field 2|K|/M would be 43.6 T and the hardness 15.88, but no field, magnetic hardness or energy product is given as a value where μ₀M is under 0.2 T.", "The dipolar part is summed over the spin density of the run without spin–orbit coupling. It leaves out each atom's field on itself, taking an atom to be all the points that lie nearest to it.", "In its projected form, r²SCAN sees the spin density only along the direction that is being tested, so a tilt of the spins away from that direction has no exchange field. Symmetry lets the spins cant when they lie along some of these directions. The projected form leaves out the energy of that canting, which can exceed the whole anisotropy, and reverse its sign.", "The finest k-mesh has 1,944 points. The directions' energies are summed on it by tetrahedra, which have no smearing but converge more slowly with the k-mesh. The density, the spin and orbital moments and the elements' shares have a Gaussian smearing of 0.1 eV. The PAW data and the cutoff, of 627 eV, are the defaults of the DFT code."]}, "run_times": {"this_property": ["r²SCAN single point (12 atoms, 243 k-points, spin-polarised): 54 s on 4 vCPUs (Intel Xeon).", "NumPy and SciPy, dipolar sum over the spin density: 10 s on 4 vCPUs (Intel Xeon).", "r²SCAN single point with force-theorem magnetic anisotropy, continued from the converged state (12 atoms, 243 k-points, 1,944-point k-mesh for the non-self-consistent bands, spin-polarised): 8.6 min on 4 vCPUs (Intel Xeon).", "Together these used 39 vCPU-minutes."]}}